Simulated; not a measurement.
{"formula": "Ti3MoN4", "space_group": "Pm-3m", "property": "relaxed structure and formation energy", "method": {"name": "r²SCAN", "program": "our DFT code", "known_error": "On compounds other than oxides and halides in our tests, it missed measured formation enthalpies by 0.06 eV per atom and volumes by 1.6% on average. Its competing phases and elements may have used one too. Put on one zero, their energies agreed within 0.13 meV per atom in nine of ten, but about one magnetic run in fifty ended in another state."}, "notes": ["The hull is built from a list of measured and predicted phases of these elements, in the same method. Most of those were relaxed by a learned potential and then loosely by DFT, which in a few left the potential's cell as it was.", "In our tests the cohesive energies of 22 transition metals missed by 0.4 eV per atom on average, and a compound carries its elements' errors in proportion.", "The states at the Fermi level are averaged over about 0.1 eV.", "A label such as N1 counts that element's sites, in the structure's order.", "The formation energy is relative to ω-Ti (lower in r²SCAN than its usual form), bcc Mo and N₂ molecules.", "Our list of phases has no other structure of this formula, so none was compared."], "caution": "Some of these results are doubtful; see the notes after them.", "values": {"formation_energy_eV_per_atom": -1.498, "energy_above_hull_meV_per_atom": 95, "cohesive_energy_eV_per_atom": 6.35, "band_gap_eV": 0.0, "states_at_fermi_level_per_eV_per_atom": 0.56, "unenhanced_sommerfeld_coefficient_mJ_per_K2_per_mol_of_atoms": 1.31, "density_g_per_cm3": 6.37, "volume_Å3_per_atom": 9.63, "magnetic_order": "none", "list_of_orders": [{"order": "spins opposed in 1/3 of the Mo–Mo pairs at 4.25 Å (0.3 μB on Mo)", "energy_meV_per_magnetic_atom": -6.7}, {"order": "no moments", "energy_meV_per_magnetic_atom": 0}], "dimensions_of_bonding": 3, "is_polar": false, "nearest_neighbours_Å": {"Mo–N": 2.13, "Ti–N": 2.13}, "neighbours": {"Ti": "6 N at 2.13 Å, 8 Ti at 3.01 Å and 4 Mo at 3.01 Å [TiN₆ octahedron]", "Mo": "6 N at 2.13 Å and 12 Ti at 3.01 Å [MoN₆ octahedron]", "N1": "6 Ti at 2.13 Å", "N2": "4 Ti at 2.13 Å and 2 Mo at 2.13 Å"}, "lowest_mixture_of_other_formulas": [{"formula": "TiN", "space_group": "Fm-3m", "share_of_atoms": 0.75, "formation_energy_eV_per_atom": -1.943, "structure_is_from": "the Materials Project"}, {"formula": "Mo5N6", "space_group": "P6_3/mcm", "share_of_atoms": 0.229, "formation_energy_eV_per_atom": -0.595, "structure_is_by_analogy": true}, {"formula": "Mo", "share_of_atoms": 0.021}], "energy_above_that_mixture_meV_per_atom": 95}, "structure": {"cell": {"a": 4.254}, "sites": [["Ti", "3c", 0, 0.5, 0.5], ["Mo", "1a", 0, 0, 0], ["N", "1b", 0.5, 0.5, 0.5], ["N", "3d", 0.5, 0, 0]], "relaxed_in": "r²SCAN", "before_relaxation": {"source": "an ordered model of a disordered alloy, made by putting other elements into a structure from the Materials Project or the Crystallography Open Database and relaxing it with the learned potential PET-OMat", "space_group": "Pm-3m", "cell": {"a": 4.268}, "sites": [["Ti", "3c", 0, 0.5, 0.5], ["Mo", "1a", 0, 0, 0], ["N", "1b", 0.5, 0.5, 0.5], ["N", "3d", 0.5, 0, 0]]}}, "repeats": [{"of": "relaxation and ground state", "report": ["VASP relaxed Ti₃MoN₄ again in r²SCAN, from our DFT code's structure but with its own starting spins, with VASP's own PAW files and energies of the elements. Our DFT code's values are in brackets.", "It has space group Pm-3m, with a = 4.254 Å (4.254 Å). The forces and stress were already within the tolerances, so nothing moved.", "Formation energy: −1.510 eV per atom (−1.498).", "Volume: 9.63 Å³ per atom (9.63).", "Gap: 0.00 eV (0.00)."], "run_times": {"this_calculation": ["The learned potential PET-OMat, finite-difference Hessian to precondition DFT's relaxation, 2 runs (8 atoms): 8 s each on 4 vCPUs (Intel Xeon)."]}}], "notes_on_the_results": {"notes": ["A learned potential took the relaxation's first steps, and DFT finished it. Its relaxation looked for no distortion of lower symmetry, except any that an order of spins or orbitals brings. A separate calculation of its harmonic phonons, in the same method, gave an imaginary mode. That may mean that the crystal would distort at 0 K, but in a metal or a magnet it can also be only an error of that calculation. These values are for the structure as given.", "This is the lowest state found from six collinear starts. The list's distances and energies, per Mo, are from rougher runs with fewer k-points, on the structure relaxed from parallel spins. With the two compared states relaxed and with the full k-points, none of them keeps its moments."]}, "run_times": {"relaxation_and_ground_state": ["The learned potential PET-MAD, first guess at the structure, which DFT may not use (8 atoms): 19 s on 4 vCPUs (AMD EPYC).", "Our DFT code, r²SCAN single point, 9 runs: from 3 s (8 atoms, 432 k-points, light settings) to 18 s (16 atoms, 250 k-points, spin-polarised, light settings) on 4 vCPUs (AMD EPYC), summing to 70 s.", "Our DFT code, r²SCAN single point, 2 runs (16 atoms, 512 k-points, spin-polarised): 11 s each on 16 vCPUs (AMD EPYC).", "Our DFT code, r²SCAN relaxation, 2 runs (8 atoms, 500 k-points, spin-polarised, 4 steps): 7 to 12 s each on 4 vCPUs (AMD EPYC).", "Our DFT code, r²SCAN relaxation, 2 runs (16 atoms, 5 steps): 10 s (216 k-points, spin-polarised) and 10 s (512 k-points) on 16 vCPUs (AMD EPYC).", "Our DFT code, r²SCAN single point (16 atoms, 6×6×6 k-mesh, spin-polarised, light settings): 32 s on 4 vCPUs (AMD EPYC).", "Our DFT code, r²SCAN single point with band energies (8 atoms, 9×9×9 k-mesh, bands at 118 k-points): 5 s on 4 vCPUs (AMD EPYC).", "Together these used 21 vCPU-minutes."]}}